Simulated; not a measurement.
{"formula": "CrPoO2", "space_group": "R-3m", "property": "magnetic ground state among collinear orders", "method": {"name": "r²SCAN+U (U = 1 eV on Cr)", "program": "dft", "known_error": "On oxides and halides with a U in our tests, it told rightly whether a magnet has a net moment or is an antiferromagnet in 158 of 184, missed measured ordered moments by 0.3 μB on average, and gave an order to 10 of 11 that really have none."}, "notes": ["The moments are spins alone, and a site's is that within a sphere whose radius is about 0.4 of its atom's shortest bond.", "The values with spin–orbit coupling rest on a further run, with no atom moved and the spins started along c. All the others leave it out.", "The polarisation is averaged over about 0.1 eV.", "Moments that are too large can reverse the polarisation's sign, as they do in iron.", "Nearly all the compounds of Po from which the hull is built are copies of like elements' compounds, so a missing competing phase is likelier than usual."], "caution": "Some of these results are doubtful; see the notes after them.", "structure": {"cell": {"a": 3.183, "c": 20.027}, "sites": [["Cr", "3a", 0, 0, 0], ["Po", "3b", 0, 0, 0.5], ["O", "6c", 0, 0, 0.3801]], "relaxed_in": "r²SCAN+U (U = 1 eV on Cr)", "starting_structure": "a guess, made by putting other elements into another crystal's structure, with its cell estimated from like compounds, by learned potentials and a fit to DFT's volumes"}, "values": {"magnetic_order": "ferromagnetic", "kind_of_order_is_decided_in_this_method": true, "net_moment_μB_per_formula_unit": 3.16, "magnetisation_T": 0.63, "site_moments_μB": {"Cr": 2.59}, "spin_polarisation_at_fermi_level_percent": 32, "with_spin_orbit": {"sizes_of_spin_moments_μB": {"Cr": 2.58}, "net_spin_moment_μB_per_formula_unit": 3.05}, "without_it_on_the_same_k_points": {"sizes_of_spin_moments_μB": {"Cr": 2.59}, "net_spin_moment_μB_per_formula_unit": 3.17}, "list_of_orders": [{"order": "parallel spins", "energy_meV_per_magnetic_atom": 0}, {"order": "spins opposed in none of the Cr–Cr pairs at 3.18 Å, none at 5.51 Å and all at 6.92 Å", "energy_meV_per_magnetic_atom": 5.1}, {"order": "spins opposed in 1/3 of the Cr–Cr pairs at 3.18 Å, 2/3 at 5.51 Å and 1/6 at 6.92 Å", "energy_meV_per_magnetic_atom": 19.3}, {"order": "spins opposed in 2/3 of the Cr–Cr pairs at 3.18 Å, 2/3 at 5.51 Å and 1/3 at 6.92 Å", "energy_meV_per_magnetic_atom": 30}]}, "ground_state": {"method": "r²SCAN+U", "program": "dft", "energy_above_hull_meV_per_atom": 330}, "notes_on_the_results": {"notes": ["By their coarse meshes of k-points, the list's energies can be several meV off.", "One compound that might be among its lowest competing phases, CrPo₅O₈ (structure by analogy, space group P2_1/c, with 112 atoms in its primitive cell), went uncalculated, so the energy above the hull may be too low.", "This is the lowest state found from seven collinear starts. The list's distances and energies, per Cr, are from rougher runs with fewer k-points, on the structure relaxed from parallel spins. With the two compared states relaxed and with the full k-points, the best other state lies 4.6 meV per Cr higher. The list leaves out further states, from +31 up.", "The electrons with a U may settle in several states, and this is the lowest that a search found in this cell.", "The crystal comes out as a metal with its U, which suits insulators: a U favours moments, and an order of charges or orbitals that would open a gap can be missed.", "Spin–orbit coupling takes the ground state's density of states at the Fermi level from 0.34 to 0.26 per eV per atom."]}}